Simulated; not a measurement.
{"formula": "Ba3ScMo2O9", "space_group": "Cm", "property": "Bader charges", "method": {"name": "r²SCAN+U (U = 2.7 eV on Mo), with Bader's analysis of the density", "program": "our DFT code", "known_error": "In our tests on over 100 crystals, our DFT code's and VASP's mean charges of an element differed by 0.01 e in the median, and by about 0.3 e at most, in perchlorates, where our DFT code's match a calculation with all the electrons."}, "notes": ["Sites are numbered by element in the order of the structure's list, and are given only where an element's atoms differ by 0.05 e or more.", "A Bader charge is not an oxidation state: in a salt it's usually smaller, and in an alloy it also counts how the atoms share the space.", "Our own script averages the atoms' charges, and gives any maximum of the density on a bond between two like atoms of a non-metal or metalloid to those atoms.", "The remaining notes are on the crystal's structure and ground state.", "The gap in r²SCAN+U may be too narrow, but a U on Mo or W can also open a gap in a crystal that is really a metal.", "r²SCAN+U can choose the wrong magnetic order, or give one to a crystal that really has none.", "With a U, an order of the d orbitals can distort a crystal far more than it really does."], "values": {"mean_charges_e": {"Ba": 1.58, "Sc": 2.08, "Mo": 2.47, "O": -1.31}, "charges_of_unlike_sites_e": {"Mo1": 2.34, "Mo2": 2.6, "O1": -1.34, "O2": -1.27, "O3": -1.28, "O4": -1.32, "O5": -1.3, "O6": -1.33}, "mean_basin_volumes_Å3": {"Ba": 21.4, "Sc": 8.3, "Mo": 9.8, "O": 12.7}}, "structure": {"cell": {"a": 10.034, "b": 5.789, "c": 7.092, "beta": 90.03}, "sites": [["Ba", "2a", 0, 0, 0], ["Ba", "2a", 0.3306, 0, 0.6601], ["Ba", "2a", 0.6644, 0, 0.3325], ["Sc", "2a", 0.0009, 0, 0.4943], ["Mo", "2a", 0.3314, 0, 0.1648], ["Mo", "2a", 0.6648, 0, 0.8311], ["O", "2a", 0.1649, 0, 0.3297], ["O", "2a", 0.51, 0, 0.9935], ["O", "2a", 0.8202, 0, 0.676], ["O", "4b", 0.0809, 0.2576, 0.6723], ["O", "4b", 0.2501, 0.2488, 0.9956], ["O", "4b", 0.4104, 0.2441, 0.3261]], "relaxed_in": "r²SCAN+U (U = 2.7 eV on Mo)", "starting_structure": "a calculated one from the Alexandria database"}, "ground_state": {"method": "r²SCAN+U", "program": "our DFT code", "energy_above_hull_meV_per_atom": 0, "magnetic_order": "antiferromagnetic"}, "notes_on_the_results": {"notes": ["The remaining notes are on the crystal's structure and ground state.", "The crystal's relaxation began in space group P-3m1 with 15 atoms in the primitive cell, and didn't keep that symmetry."]}, "run_times": {"this_property": ["Our DFT code, r²SCAN+U single point with Bader charges (30 atoms, 96 k-points, spin-polarised): 1.9 min on 16 vCPUs (AMD EPYC)."]}}